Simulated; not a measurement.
{"material": "Ag(111) on LaScO₃(100) (orthorhombic perovskite structure)", "family": "metal films on oxides and halides", "design": {"metal": "Ag(111)", "substrate": "LaScO3(100)"}, "interface": "Ag(111) on LaScO₃(100) (orthorhombic perovskite structure)", "metal_structure": "fcc", "model": "A clean film on a clean face, at 0 K. It is strained to a common cell with at least six of its atoms to a layer, and never to a smaller one or a multiple of that, even where the two lattices match, so it usually meets the face at many different sites. The work of adhesion is the work to part them, or twice the metal's surface energy if that is less. The contact angle follows from it by the Young–Dupré equation.", "method": "r²SCAN+rVV10 with PAW at 450 eV, in the DFT code. The learned potential PET-MAD searched for the face's reconstruction and the film's placing, and DFT relaxed the lowest that it found, with the ceramic's lower half held and the film's outer layers rigid. There is no dipole correction. Each material's crystal and surface energy, and an insulator's band edges, were calculated once beforehand, and aren't among this design's timed runs.", "check_against_measurements": {"summary": "The work of adhesion was compared with published wetting, mostly read at second hand (Harding 1970, Ogino 1973, Li 1992, Gladkikh 2015, and others). Nearly all is of liquid drops, whose works were divided by 0.78, the median ratio of the liquids' measured tensions to the calculated surface energies. On 46 pairs, changes were 0.73 J/m² off, against 0.84 for predicting none, but changes of substrate alone were no better than predicting none, and Fe, Co and Ni on silica came out about 1 J/m² too low. So the least change is supported only for a change of metal. A single contact angle, fitted to all pairs, does better, at 0.60. Pairs that reacted in the laboratory were left out, though some are allowed here, such as Ti on MgO. The angle was not scored, and the height and the barrier are unchecked. Three pairs that were found later, on Y₂O₃ and BaTiO₃, were missed by 0.4 to 0.6 J/m², and leave those figures nearly as they are. Only 16 of the listed crystals were compared, so the rest are unchecked, as are films of Sb, Bi and compounds.", "properties": {"work of adhesion": {"bar": "missed, with an error in a change of 0.73 J/m² where at most 0.45 was allowed, and 73% of signs right where 80% were needed", "least_change_taken_as_resolved": "0.8 J/m²"}}, "failed": {"a work of adhesion's change between two substrates": "an error in a change of 0.68 J/m², against a bar of 0.45 and 0.60 for predicting no change"}}, "work_of_adhesion_J_per_m2": 0.87, "work_to_part_J_per_m2": 0.87, "work_to_part_before_sides_relax_J_per_m2": 0.97, "work_to_part_by_PET_MAD_J_per_m2": 0.54, "given_back_as_sides_relax_J_per_m2": {"film": 0.02, "ceramic": 0.07}, "contact_angle_degrees": 107, "metal_surface_energy_J_per_m2": 1.24, "ceramic_surface_energy_mean_of_both_faces_J_per_m2": 1.45, "first_layer_above_highest_ceramic_atom_angstrom": 2.23, "first_layer_to_nearest_ceramic_atom": {"Ag–O": {"least_angstrom": 2.34, "mean_angstrom": 2.95, "film_atoms": 20, "film_atoms_near_the_least": 6, "near_means_within_angstrom": 0.35}, "Ag–La": {"least_angstrom": 3.22, "mean_angstrom": 3.75, "film_atoms": 20, "film_atoms_near_the_least": 7, "near_means_within_angstrom": 0.35}, "Ag–Sc": {"least_angstrom": 3.25, "mean_angstrom": 3.78, "film_atoms": 20, "film_atoms_near_the_least": 8, "near_means_within_angstrom": 0.35}}, "in_the_top_angstrom_of_a_cell_of_the_bare_face": "4 O, 1 La and 2 Sc", "area_angstrom2": 137.2, "film_principal_strains": [-0.0172, -0.0298], "angle_as_laid_between_film_shortest_in_plane_bond_and_face_shortest_repeat_degrees": 0.0, "k_mesh": [5, 1, 1], "electron_barrier_with_HSE06_edges_eV": 2.45, "ceramic_HSE06_gap_on_its_mesh_eV": 5.86, "barrier_range_over_the_middle_atoms_eV": 0.22, "barrier_definition": "The bulk's HSE06 conduction edge, lined up on the electrostatic potential at the slab's middle atoms, less the slab's r²SCAN+rVV10 Fermi level. The range is the span of those atoms' line-ups. That span is between single sites of a thin, relaxed slab, and isn't the mean's error. In 173 test designs the innermost atoms alone moved the mean by at most about 0.25 eV.", "bulk_HSE06_and_r2SCAN_edges_seconds_on_16_CPUs": 309, "crystals": ["LaScO₃ is indexed in Pnma, with a = 5.776 Å, b = 8.071 Å, c = 5.665 Å, as DFT relaxed it. It started from the Crystallography Open Database's entry 1532823, which PET-MAD relaxed first."], "structure_relaxed_by_PET_MAD": {"cell_angstrom": [[0.0, 5.665, 0.0], [-24.214, 0.0, 0.0], [0.0, 0.0, 30.997]], "elements": ["O", "O", "O", "O", "O", "O", "La", "La", "La", "O", "O", "O", "Sc", "Sc", "Sc", "Sc", "Sc", "Sc", "O", "O", "O", "La", "La", "La", "O", "O", "O", "O", "O", "O", "O", "O", "O", "O", "O", "O", "La", "La", "La", "O", "O", "O", "Sc", "Sc", "Sc", "Sc", "Sc", "Sc", "O", "O", "O", "La", "La", "La", "O", "O", "O", "O", "O", "O", "O", "O", "O", "O", "O", "O", "La", "La", "La", "O", "O", "O", "Sc", "Sc", "Sc", "Sc", "Sc", "Sc", "O", "O", "O", "La", "La", "La", "O", "O", "O", "O", "O", "O", "O", "O", "O", "O", "O", "O", "La", "La", "La", "O", "O", "O", "Sc", "Sc", "Sc", "Sc", "Sc", "Sc", "O", "O", "O", "La", "La", "La", "O", "O", "O", "O", "O", "O", "Ag", "Ag", "Ag", "Ag", "Ag", "Ag", "Ag", "Ag", "Ag", "Ag", "Ag", "Ag", "Ag", "Ag", "Ag", "Ag", "Ag", "Ag", "Ag", "Ag", "Ag", "Ag", "Ag", "Ag", "Ag", "Ag", "Ag", "Ag", "Ag", "Ag", "Ag", "Ag", "Ag", "Ag", "Ag", "Ag", "Ag", "Ag", "Ag", "Ag", "Ag", "Ag", "Ag", "Ag", "Ag", "Ag", "Ag", "Ag", "Ag", "Ag", "Ag", "Ag", "Ag", "Ag", "Ag", "Ag", "Ag", "Ag", "Ag", "Ag", "Ag", "Ag", "Ag", "Ag", "Ag", "Ag", "Ag", "Ag", "Ag", "Ag", "Ag", "Ag", "Ag", "Ag", "Ag", "Ag", "Ag", "Ag", "Ag", "Ag"], "positions_angstrom": [[-4.155, 0.891, 5.501], [-12.227, 0.891, 5.501], [-20.298, 0.891, 5.501], [-7.952, 0.891, 5.5], [-16.024, 0.891, 5.5], [-24.095, 0.891, 5.5], [-2.018, 0.109, 6.211], [-10.09, 0.109, 6.211], [-18.161, 0.109, 6.211], [-6.054, 3.338, 6.114], [-14.126, 3.338, 6.114], [-22.197, 3.338, 6.114], [-24.113, 2.668, 6.434], [-7.97, 2.668, 6.434], [-16.042, 2.668, 6.434], [-4.138, 2.668, 6.433], [-12.209, 2.668, 6.433], [-20.281, 2.668, 6.433], [-2.018, 2.457, 6.499], [-10.09, 2.457, 6.499], [-18.161, 2.457, 6.499], [-6.055, 5.635, 6.536], [-14.126, 5.635, 6.536], [-22.197, 5.635, 6.536], [-3.653, 4.466, 7.526], [-11.725, 4.466, 7.526], [-19.796, 4.466, 7.526], [-0.382, 4.466, 7.526], [-8.454, 4.466, 7.526], [-16.525, 4.466, 7.526], [-4.447, 1.719, 8.154], [-12.518, 1.719, 8.154], [-20.59, 1.719, 8.154], [-7.659, 1.718, 8.153], [-15.73, 1.718, 8.153], [-23.802, 1.718, 8.153], [-2.019, 2.933, 8.971], [-10.09, 2.933, 8.971], [-18.162, 2.933, 8.971], [-6.054, 5.099, 9.076], [-14.125, 5.099, 9.076], [-22.196, 5.099, 9.076], [-24.192, 5.636, 9.234], [-8.049, 5.636, 9.234], [-16.12, 5.636, 9.234], [-4.059, 5.636, 9.233], [-12.13, 5.636, 9.233], [-20.202, 5.636, 9.233], [-2.018, 0.529, 9.326], [-10.09, 0.529, 9.326], [-18.161, 0.529, 9.326], [-6.054, 2.774, 9.602], [-14.125, 2.774, 9.602], [-22.197, 2.774, 9.602], [-3.618, 3.99, 10.446], [-11.69, 3.99, 10.446], [-19.761, 3.99, 10.446], [-0.418, 3.99, 10.446], [-8.489, 3.99, 10.446], [-16.56, 3.99, 10.446], [-4.427, 1.149, 10.992], [-12.508, 1.149, 10.988], [-20.573, 1.152, 11.0], [-7.668, 1.15, 10.989], [-15.749, 1.148, 10.994], [-23.816, 1.152, 11.0], [-2.018, 5.622, 11.826], [-10.09, 5.611, 11.831], [-18.16, 5.621, 11.828], [-6.051, 3.364, 12.038], [-14.128, 3.362, 12.039], [-22.196, 3.378, 12.02], [-0.013, 2.83, 12.188], [-8.086, 2.815, 12.181], [-16.165, 2.819, 12.184], [-4.014, 2.82, 12.183], [-12.094, 2.814, 12.182], [-20.166, 2.83, 12.19], [-2.013, 2.281, 12.374], [-10.09, 2.272, 12.375], [-18.167, 2.279, 12.376], [-6.052, 0.088, 12.436], [-14.125, 0.087, 12.438], [-22.195, 0.092, 12.44], [-3.617, 4.56, 13.296], [-11.7, 4.556, 13.283], [-19.77, 4.583, 13.29], [-0.408, 4.583, 13.288], [-8.478, 4.558, 13.282], [-16.563, 4.556, 13.3], [-4.434, 1.674, 13.922], [-12.515, 1.655, 13.915], [-20.581, 1.706, 13.952], [-7.664, 1.657, 13.916], [-15.744, 1.669, 13.923], [-23.808, 1.707, 13.95], [-2.01, 2.837, 14.852], [-10.087, 2.805, 14.842], [-18.167, 2.833, 14.854], [-6.046, 5.21, 14.848], [-14.131, 5.208, 14.85], [-22.197, 5.217, 14.844], [-0.081, 5.582, 15.006], [-8.15, 5.54, 15.003], [-16.226, 5.555, 15.012], [-3.951, 5.559, 15.007], [-12.028, 5.537, 15.006], [-20.098, 5.579, 15.009], [-2.023, 0.539, 15.232], [-10.089, 0.499, 15.208], [-18.154, 0.536, 15.238], [-6.048, 2.907, 15.266], [-14.13, 2.902, 15.265], [-22.198, 2.933, 15.329], [-3.829, 3.785, 15.998], [-11.945, 3.737, 15.945], [-19.988, 3.814, 16.002], [-0.195, 3.818, 16.0], [-8.228, 3.738, 15.94], [-16.344, 3.778, 16.003], [-12.518, 3.534, 18.241], [-12.548, 6.382, 18.283], [-14.948, 4.94, 18.27], [-17.338, 3.5, 18.253], [-14.945, 7.715, 18.343], [-17.386, 6.346, 18.26], [-19.808, 4.877, 18.232], [-22.218, 3.462, 18.505], [-19.808, 7.708, 18.197], [-22.217, 6.317, 18.153], [-24.627, 4.881, 18.22], [-27.1, 3.494, 18.25], [-24.621, 7.704, 18.197], [-27.048, 6.342, 18.269], [-29.495, 4.933, 18.282], [-31.923, 3.528, 18.237], [-29.493, 7.706, 18.345], [-31.886, 6.376, 18.286], [-10.116, 4.97, 18.274], [-10.111, 7.742, 18.384], [-10.908, 3.518, 20.714], [-10.906, 6.334, 20.746], [-13.329, 4.918, 20.698], [-15.753, 3.507, 20.724], [-13.319, 7.769, 20.73], [-15.755, 6.33, 20.741], [-18.173, 4.914, 20.667], [-20.568, 3.495, 20.763], [-18.17, 7.756, 20.666], [-20.59, 6.324, 20.656], [-23.02, 4.923, 20.742], [-25.432, 3.491, 20.646], [-23.02, 7.727, 20.776], [-25.425, 6.318, 20.662], [-27.846, 4.91, 20.705], [-30.28, 3.506, 20.696], [-27.84, 7.751, 20.726], [-30.269, 6.326, 20.764], [-32.696, 4.92, 20.698], [-32.685, 7.764, 20.735], [-9.27, 3.499, 23.144], [-9.27, 6.331, 23.144], [-11.691, 4.915, 23.144], [-14.113, 3.499, 23.144], [-11.691, 7.747, 23.144], [-14.113, 6.331, 23.144], [-16.534, 4.915, 23.144], [-18.956, 3.499, 23.144], [-16.534, 7.747, 23.144], [-18.956, 6.331, 23.144], [-21.377, 4.915, 23.144], [-23.798, 3.499, 23.144], [-21.377, 7.747, 23.144], [-23.798, 6.331, 23.144], [-26.22, 4.915, 23.144], [-28.641, 3.499, 23.144], [-26.22, 7.747, 23.144], [-28.641, 6.331, 23.144], [-31.063, 4.915, 23.144], [-31.063, 7.747, 23.144], [-12.498, 3.498, 25.497], [-12.498, 6.331, 25.497], [-14.92, 4.915, 25.497], [-17.341, 3.498, 25.497], [-14.92, 7.747, 25.497], [-17.341, 6.331, 25.497], [-19.763, 4.915, 25.497], [-22.184, 3.498, 25.497], [-19.763, 7.747, 25.497], [-22.184, 6.331, 25.497], [-24.606, 4.915, 25.497], [-27.027, 3.498, 25.497], [-24.606, 7.747, 25.497], [-27.027, 6.331, 25.497], [-29.448, 4.915, 25.497], [-31.87, 3.498, 25.497], [-29.448, 7.747, 25.497], [-31.87, 6.331, 25.497], [-10.077, 4.915, 25.497], [-10.077, 7.747, 25.497]]}, "structure_relaxed_by_DFT": {"cell_angstrom": [[0.0, 5.665, 0.0], [-24.214, 0.0, 0.0], [0.0, 0.0, 30.997]], "elements": ["O", "O", "O", "O", "O", "O", "La", "La", "La", "O", "O", "O", "Sc", "Sc", "Sc", "Sc", "Sc", "Sc", "O", "O", "O", "La", "La", "La", "O", "O", "O", "O", "O", "O", "O", "O", "O", "O", "O", "O", "La", "La", "La", "O", "O", "O", "Sc", "Sc", "Sc", "Sc", "Sc", "Sc", "O", "O", "O", "La", "La", "La", "O", "O", "O", "O", "O", "O", "O", "O", "O", "O", "O", "O", "La", "La", "La", "O", "O", "O", "Sc", "Sc", "Sc", "Sc", "Sc", "Sc", "O", "O", "O", "La", "La", "La", "O", "O", "O", "O", "O", "O", "O", "O", "O", "O", "O", "O", "La", "La", "La", "O", "O", "O", "Sc", "Sc", "Sc", "Sc", "Sc", "Sc", "O", "O", "O", "La", "La", "La", "O", "O", "O", "O", "O", "O", "Ag", "Ag", "Ag", "Ag", "Ag", "Ag", "Ag", "Ag", "Ag", "Ag", "Ag", "Ag", "Ag", "Ag", "Ag", "Ag", "Ag", "Ag", "Ag", "Ag", "Ag", "Ag", "Ag", "Ag", "Ag", "Ag", "Ag", "Ag", "Ag", "Ag", "Ag", "Ag", "Ag", "Ag", "Ag", "Ag", "Ag", "Ag", "Ag", "Ag", "Ag", "Ag", "Ag", "Ag", "Ag", "Ag", "Ag", "Ag", "Ag", "Ag", "Ag", "Ag", "Ag", "Ag", "Ag", "Ag", "Ag", "Ag", "Ag", "Ag", "Ag", "Ag", "Ag", "Ag", "Ag", "Ag", "Ag", "Ag", "Ag", "Ag", "Ag", "Ag", "Ag", "Ag", "Ag", "Ag", "Ag", "Ag", "Ag", "Ag"], "positions_angstrom": [[-4.155, 0.891, 5.501], [-12.227, 0.891, 5.501], [-20.298, 0.891, 5.501], [-7.952, 0.891, 5.5], [-16.024, 0.891, 5.5], [-24.095, 0.891, 5.5], [-2.018, 0.109, 6.211], [-10.09, 0.109, 6.211], [-18.161, 0.109, 6.211], [-6.054, 3.338, 6.114], [-14.126, 3.338, 6.114], [-22.197, 3.338, 6.114], [-24.113, 2.668, 6.434], [-7.97, 2.668, 6.434], [-16.042, 2.668, 6.434], [-4.138, 2.668, 6.433], [-12.209, 2.668, 6.433], [-20.281, 2.668, 6.433], [-2.018, 2.457, 6.499], [-10.09, 2.457, 6.499], [-18.161, 2.457, 6.499], [-6.055, 5.635, 6.536], [-14.126, 5.635, 6.536], [-22.197, 5.635, 6.536], [-3.653, 4.466, 7.526], [-11.725, 4.466, 7.526], [-19.796, 4.466, 7.526], [-0.382, 4.466, 7.526], [-8.454, 4.466, 7.526], [-16.525, 4.466, 7.526], [-4.447, 1.719, 8.154], [-12.518, 1.719, 8.154], [-20.59, 1.719, 8.154], [-7.659, 1.718, 8.153], [-15.73, 1.718, 8.153], [-23.802, 1.718, 8.153], [-2.019, 2.933, 8.971], [-10.09, 2.933, 8.971], [-18.162, 2.933, 8.971], [-6.054, 5.099, 9.076], [-14.125, 5.099, 9.076], [-22.196, 5.099, 9.076], [-24.192, 5.636, 9.234], [-8.049, 5.636, 9.234], [-16.12, 5.636, 9.234], [-4.059, 5.636, 9.233], [-12.13, 5.636, 9.233], [-20.202, 5.636, 9.233], [-2.018, 0.529, 9.326], [-10.09, 0.529, 9.326], [-18.161, 0.529, 9.326], [-6.054, 2.774, 9.602], [-14.125, 2.774, 9.602], [-22.197, 2.774, 9.602], [-3.618, 3.99, 10.446], [-11.69, 3.99, 10.446], [-19.761, 3.99, 10.446], [-0.418, 3.99, 10.446], [-8.489, 3.99, 10.446], [-16.56, 3.99, 10.446], [-4.423, 1.148, 10.996], [-12.504, 1.15, 10.992], [-20.571, 1.152, 11.0], [-7.676, 1.15, 10.992], [-15.755, 1.148, 10.996], [-23.821, 1.152, 11.0], [-2.018, 5.618, 11.838], [-10.089, 5.61, 11.845], [-18.16, 5.617, 11.837], [-6.049, 3.356, 12.06], [-14.129, 3.355, 12.061], [-22.196, 3.369, 12.049], [-0.014, 2.826, 12.19], [-8.087, 2.815, 12.188], [-16.165, 2.817, 12.186], [-4.013, 2.818, 12.186], [-12.091, 2.815, 12.188], [-20.164, 2.825, 12.19], [-2.011, 2.286, 12.355], [-10.089, 2.282, 12.365], [-18.166, 2.285, 12.355], [-6.053, 0.081, 12.442], [-14.124, 0.081, 12.443], [-22.197, 0.088, 12.447], [-3.62, 4.547, 13.308], [-11.712, 4.55, 13.291], [-19.774, 4.564, 13.304], [-0.399, 4.568, 13.301], [-8.466, 4.551, 13.29], [-16.558, 4.546, 13.31], [-4.411, 1.673, 13.931], [-12.502, 1.658, 13.924], [-20.566, 1.698, 13.95], [-7.675, 1.659, 13.924], [-15.768, 1.672, 13.931], [-23.823, 1.699, 13.948], [-2.012, 2.839, 14.845], [-10.088, 2.806, 14.853], [-18.166, 2.837, 14.845], [-6.041, 5.222, 14.846], [-14.137, 5.223, 14.848], [-22.195, 5.238, 14.854], [-0.076, 5.581, 15.021], [-8.141, 5.547, 15.017], [-16.225, 5.561, 15.024], [-3.953, 5.562, 15.023], [-12.036, 5.546, 15.018], [-20.101, 5.579, 15.021], [-2.02, 0.533, 15.229], [-10.089, 0.49, 15.201], [-18.158, 0.532, 15.235], [-6.042, 2.908, 15.244], [-14.134, 2.908, 15.244], [-22.195, 2.934, 15.289], [-3.832, 3.794, 16.022], [-11.956, 3.751, 15.959], [-19.994, 3.816, 16.025], [-0.184, 3.817, 16.019], [-8.22, 3.752, 15.957], [-16.343, 3.791, 16.024], [-12.485, 3.523, 18.226], [-12.512, 6.371, 18.254], [-14.916, 4.946, 18.249], [-17.305, 3.502, 18.207], [-14.916, 7.716, 18.334], [-17.36, 6.346, 18.225], [-19.786, 4.884, 18.198], [-22.197, 3.466, 18.465], [-19.787, 7.717, 18.192], [-22.195, 6.323, 18.171], [-24.601, 4.886, 18.182], [-27.08, 3.497, 18.222], [-24.594, 7.71, 18.192], [-27.02, 6.342, 18.228], [-29.473, 4.94, 18.246], [-31.906, 3.521, 18.222], [-29.466, 7.709, 18.325], [-31.866, 6.368, 18.259], [-10.088, 4.962, 18.273], [-10.084, 7.737, 18.35], [-10.885, 3.516, 20.652], [-10.897, 6.332, 20.682], [-13.31, 4.915, 20.634], [-15.73, 3.508, 20.65], [-13.3, 7.768, 20.668], [-15.743, 6.327, 20.681], [-18.153, 4.908, 20.599], [-20.553, 3.495, 20.687], [-18.15, 7.759, 20.602], [-20.571, 6.32, 20.609], [-23.004, 4.917, 20.674], [-25.418, 3.489, 20.584], [-23.008, 7.723, 20.704], [-25.413, 6.311, 20.607], [-27.832, 4.907, 20.634], [-30.262, 3.507, 20.623], [-27.826, 7.748, 20.661], [-30.255, 6.323, 20.698], [-32.677, 4.92, 20.642], [-32.668, 7.761, 20.673], [-9.292, 3.499, 23.03], [-9.292, 6.331, 23.03], [-11.713, 4.915, 23.03], [-14.135, 3.499, 23.03], [-11.713, 7.747, 23.03], [-14.135, 6.331, 23.03], [-16.556, 4.915, 23.03], [-18.978, 3.499, 23.03], [-16.556, 7.747, 23.03], [-18.978, 6.331, 23.03], [-21.399, 4.915, 23.03], [-23.82, 3.499, 23.03], [-21.399, 7.747, 23.03], [-23.82, 6.331, 23.03], [-26.242, 4.915, 23.03], [-28.663, 3.499, 23.03], [-26.242, 7.747, 23.03], [-28.663, 6.331, 23.03], [-31.085, 4.915, 23.03], [-31.085, 7.747, 23.03], [-12.52, 3.499, 25.382], [-12.52, 6.331, 25.382], [-14.942, 4.915, 25.382], [-17.363, 3.499, 25.382], [-14.942, 7.747, 25.382], [-17.363, 6.331, 25.382], [-19.785, 4.915, 25.382], [-22.206, 3.499, 25.382], [-19.785, 7.747, 25.382], [-22.206, 6.331, 25.382], [-24.627, 4.915, 25.382], [-27.049, 3.499, 25.382], [-24.627, 7.747, 25.382], [-27.049, 6.331, 25.382], [-29.47, 4.915, 25.382], [-31.892, 3.499, 25.382], [-29.47, 7.747, 25.382], [-31.892, 6.331, 25.382], [-10.099, 4.915, 25.382], [-10.099, 7.747, 25.382]]}, "run_times": ["search of a film's placings with PET-MAD (200 atoms): 84 s on 16 vCPUs (AMD EPYC).", "r²SCAN+rVV10 relaxation of a slab, 5 runs (80 to 200 atoms): 84 to 720 s each on 16 vCPUs (AMD EPYC, Intel Xeon).", "r²SCAN+rVV10 levels of a slab (200 atoms): 258 s on 16 vCPUs (AMD EPYC)."]}